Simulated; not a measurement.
{"formula": "Ra2YPuO6", "space_group": "Fm-3m", "property": "Bader charges", "method": {"name": "r²SCAN+U (U = 1 eV on Pu), with Bader's analysis of the density", "program": "our DFT code", "known_error": "In our tests on over 100 crystals, our DFT code's and VASP's mean charges of an element differed by 0.01 e in the median, and by about 0.3 e at most, in perchlorates, where our DFT code's match a calculation with all the electrons."}, "notes": ["A Bader charge is not an oxidation state: in a salt it's usually smaller, and in an alloy it also counts how the atoms share the space.", "Our own script averages the atoms' charges, and gives any maximum of the density on a bond between two like atoms of a non-metal or metalloid to those atoms.", "The values leave out spin–orbit coupling.", "The remaining notes are on the crystal's structure and ground state.", "Nearly all the compounds of Ra from which the hull is built are copies of like elements' compounds, so a missing competing phase is likelier than usual.", "r²SCAN+U can choose the wrong magnetic order, or give one to a crystal that really has none."], "caution": "The crystal's structure or ground state is in some doubt; see the notes after the results.", "values": {"mean_charges_e": {"Ra": 1.61, "Y": 2.21, "Pu": 2.56, "O": -1.33}, "mean_basin_volumes_Å3": {"Ra": 27.0, "Y": 12.0, "Pu": 14.2, "O": 14.8}}, "structure": {"cell": {"a": 8.776}, "sites": [["Ra", "8c", 0.25, 0.25, 0.25], ["Y", "4a", 0, 0, 0], ["Pu", "4b", 0.5, 0.5, 0.5], ["O", "24e", 0.2561, 0, 0]], "relaxed_in": "r²SCAN+U (U = 1 eV on Pu)", "starting_structure": "a guess, made by putting other elements into another crystal's structure, with its cell estimated from like compounds, by learned potentials and a fit to DFT's volumes"}, "ground_state": {"method": "r²SCAN+U", "program": "our DFT code", "energy_above_hull_meV_per_atom": 0, "magnetic_order": "antiferromagnetic"}, "notes_on_the_results": {"notes": ["The remaining notes are on the crystal's structure and ground state.", "The ground state's moments on plutonium are the spins alone, without the orbital moments that spin–orbit coupling brings. The real moments on plutonium, and their order, may be quite different, or they may vanish."]}, "run_times": {"this_property": ["Our DFT code, r²SCAN+U single point with Bader charges (20 atoms, 108 k-points, spin-polarised): 9 s on 16 vCPUs (AMD EPYC)."]}}